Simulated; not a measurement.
{"formula": "CuCoP2O7", "space_group": "P1", "property": "effective masses", "method": {"name": "r²SCAN+U without spin–orbit coupling or phonons, as the bare bands' conductivity masses, averaged over each edge's carriers at 300 K", "program": "The DFT code and BoltzTraP2 26.3.1"}, "notes": ["A carrier's mass is the harmonic mean over directions.", "The distance to the next band is the least at one k-point, among the states within 0.1 eV of the edge.", "The moments are held in their order, which a real crystal may have lost at 300 K. Another order, even of nearly the same energy, can halve or double a heavy mass.", "Values are capped at 50 mₑ. A heavier mass is only rough, and the interpolation's noise can make it far too light.", "These masses can depend strongly on the U, and with the same U two codes differed by a quarter in one of our tests. Real carriers in such a crystal may hop as small polarons, which are left out.", "The remaining notes are on the crystal's structure and ground state.", "r²SCAN binds monovalent Cu in oxides too weakly against divalent Cu and the metal, by about 0.1 eV for each Cu atom in our test against measurement. So it makes Cu₂O unstable against CuO and Cu, though the real one is stable.", "r²SCAN+U can choose the wrong magnetic order, or give one to a crystal that really has none."], "caution": "Some of these results are doubtful; see the notes after them.", "values": {"electron_mass_mₑ": 11, "electron_masses_by_direction_mₑ": {"at 11° from [01−1]": 4.9, "at 23° from [111]": 16, "at 10° from [1−1−1]": "over 50"}, "electron_density_of_states_mass_mₑ": 13, "effective_density_of_conduction_states_at_300_K_per_cm3": 1.1e+21, "distance_to_the_next_conduction_band_of_its_spin_eV": 2.34, "hole_mass_mₑ": 7.3, "hole_masses_by_direction_mₑ": {"at 9° from [110]": 3.9, "at 20° from [1−10]": 10, "at 10° from the normal to the ab plane": 19}, "hole_density_of_states_mass_mₑ": 9.5, "effective_density_of_valence_states_at_300_K_per_cm3": 7.3e+20, "distance_to_the_next_valence_band_of_its_spin_eV": 0.04}, "structure": {"cell": {"a": 4.553, "b": 5.234, "c": 5.409, "alpha": 101.3, "beta": 100.85, "gamma": 101.11}, "sites": [["Cu", "1a", 0, 0, 0], ["Co", "1a", 0.9899, 0.6452, 0.4061], ["P", "1a", 0.4231, 0.512, 0.8951], ["P", "1a", 0.6039, 0.0998, 0.4764], ["O", "1a", 0.2427, 0.3544, 0.0471], ["O", "1a", 0.2398, 0.671, 0.7518], ["O", "1a", 0.2906, 0.9322, 0.3091], ["O", "1a", 0.5322, 0.3079, 0.6959], ["O", "1a", 0.7277, 0.6954, 0.068], ["O", "1a", 0.7883, 0.2534, 0.325], ["O", "1a", 0.7876, 0.9318, 0.6182]], "relaxed_in": "r²SCAN+U (U = 2.3 eV on Co)", "starting_structure": "a calculated one from the Alexandria database"}, "ground_state": {"method": "r²SCAN+U", "program": "dft", "energy_above_hull_meV_per_atom": 25, "magnetic_order": "antiferromagnetic"}, "notes_on_the_results": {"notes": ["Electrons: 4.93 mₑ at 11° from [01−1], 15.8 at 23° from [111] and 73 at 10° from [1−1−1], with a harmonic mean of 10.7. Their density-of-states mass, with all bands and valleys, is 12.8 mₑ. At the edge's own wavevector, the next band of its spin lies 2.48 eV higher. Among the states within 0.1 eV of the edge, that vertical distance falls to about 2.34 eV.", "The gap of these bands, 1.30 eV, is well under HSE06's, 3.10, but HSE06 can overstate the gaps of such compounds, so either may be the nearer.", "The magnetic cell is twice as large as the crystal's primitive cell. That folds the bands, so the next band can be the same one, brought from another wavevector.", "The remaining notes are on the crystal's structure and ground state.", "The crystal lies 25 meV per atom above another structure of this formula, one built by analogy with a form of ZnCoP₂O₇, in space group P2_1/c.", "The crystal has moments on Cu, which has no U, and in our tests on such compounds the gap in r²SCAN+U was typically a third of HSE06's."], "on_the_method": {"known_error": "We have no test on magnets or on bands as narrow as its electrons' and holes', whose masses depend strongly on the functional and the U, and whose real carriers often hop as small polarons."}}, "run_times": {"this_property": ["r²SCAN+U single point with band energies, 5 runs (22 atoms, 168 k-points, spin-polarised): from 35 s (bands at 1 k-point) to 1.9 min (bands at 320 k-points) on 16 vCPUs (AMD EPYC), summing to 7.0 min.", "BoltzTraP2, band interpolation and Boltzmann transport (22 atoms, 10 bands, 372 irreducible k-points): 7 s on 4 vCPUs (AMD EPYC).", "Together these used 1.9 vCPU-hours."]}}